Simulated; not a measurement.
{"formula": "CuZnP4O12", "space_group": "C2/c", "property": "magnetic ground state among collinear orders", "method": {"name": "r²SCAN", "program": "dft", "known_error": "On insulators without a U in our tests, it told rightly whether a magnet has a net moment or is an antiferromagnet in 124 of 135, missed measured ordered moments by 0.4 μB on average, and gave an order to 9 of 22 that really have none. Its competing phases and elements may have used any of our builds. Put on one zero, their energies agreed within 0.13 meV per atom in nine of ten, but about one magnetic run in fifty ended in another state."}, "notes": ["The moments are spins alone, and a site's is that within a sphere whose radius is about 0.4 of its atom's shortest bond.", "A label such as O5 counts that element's sites, in the structure's order."], "caution": "Some of these results are doubtful; see the notes after them.", "structure": {"cell": {"a": 12.212, "b": 8.182, "c": 9.649, "beta": 118.97}, "sites": [["Cu", "4c", 0.25, 0.25, 0], ["Zn", "4e", 0, 0.5563, 0.25], ["P", "8f", 0.0092, 0.2371, 0.474], ["P", "8f", 0.1954, 0.0009, 0.6945], ["O", "8f", 0.0402, 0.3827, 0.4108], ["O", "8f", 0.0377, 0.2546, 0.9091], ["O", "8f", 0.0884, 0.126, 0.1709], ["O", "8f", 0.1307, 0.1222, 0.5478], ["O", "8f", 0.2056, 0.4129, 0.8285], ["O", "8f", 0.2389, 0.0818, 0.8488]], "relaxed_in": "r²SCAN", "starting_structure": "a calculated one from the Materials Project"}, "values": {"magnetic_order": "antiferromagnetic", "kind_of_order_is_decided_in_this_method": true, "net_moment_μB_per_formula_unit": 0.0, "site_moments_μB": {"Cu": [0.76, -0.76], "O5": [0.04, -0.04]}, "list_of_orders": [{"order": "spins opposed in none of the Cu–Cu pairs at 5.66 Å, all at 6.33 Å and all at 7.35 Å", "energy_meV_per_magnetic_atom": -9.3}, {"order": "the ground state's order (spins opposed in all of the Cu–Cu pairs at 5.66 Å, all at 6.33 Å and none at 7.35 Å)", "energy_meV_per_magnetic_atom": -9.3}, {"order": "spins opposed in half of the Cu–Cu pairs at 5.66 Å, half at 6.33 Å and all at 7.35 Å", "energy_meV_per_magnetic_atom": -4.8}, {"order": "spins opposed in half of the Cu–Cu pairs at 5.66 Å, half at 6.33 Å and none at 7.35 Å", "energy_meV_per_magnetic_atom": -4.7}, {"order": "parallel spins", "energy_meV_per_magnetic_atom": 0}]}, "ground_state": {"method": "r²SCAN", "program": "dft", "energy_above_hull_meV_per_atom": 8}, "notes_on_the_results": {"notes": ["By their coarse meshes of k-points, the list's energies can be several meV off.", "Spins are opposed in all of the Cu–Cu pairs at 5.66 Å and in all at 6.33 Å. The spins form alternating (001) layers, 4.2 Å apart.", "This is the lowest state found from seven collinear starts. The list's distances and energies, per Cu, are from rougher runs with fewer k-points, on the structure relaxed from parallel spins. With the full k-points, and relaxed only where that promised a gain, this state lies 9.3 meV per Cu below parallel spins. Relaxing this order promised next to no gain, so its structure is the one to which the parallel start relaxed. The list leaves out further states, from 0.0 up.", "Without a U, the gap in r²SCAN of a compound with moments on an open d shell can be several times too narrow."]}}